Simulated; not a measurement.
{"defect": "a dangling bond on Si, backed by three N", "passivant": "Br", "place": "1.0 Å into the amorphous Si₃N₄ from interface 2, the N face, (000-1), of GaN under Si₃N₄", "stack": "Si₃N₄ on the polar faces of GaN", "series": ["one dangling bond's passivants (at H168, a dangling bond on Si, backed by three N) in a stack of Si₃N₄ on the polar faces of GaN, by the passivant", "Br on the dangling bonds in a stack of Si₃N₄ on the polar faces of GaN", "Br, at the dangling bond that H168 leaves in a stack of Si₃N₄ on the polar faces of Al₀.₂₅Ga₀.₇₅N, and in stacks of the same bonding, by the channel's share of Al"], "model": "The clean cell has 292 atoms and is 11.5 × 11.5 Å in the plane. It repeats 12 Å of GaN and 11 Å of amorphous Si₃N₄, with no vacuum. In the plane the GaN has r²SCAN's lattice constant (a = 3.184 Å). The film is one small network of about 3.0 g/cm³, which stands in for the glass. 10% of its atoms are H, which its band edges and permittivity leave out. Interface 1 has 13 Ga–N bonds to the film. Interface 2 has seven N–Si bonds to the film, with three threefold N atoms left unbonded to it. Both faces' bonding was chosen by counting electrons, to fill every bond and to offset the crystal's polarisation. In r²SCAN the highest filled level, which lies mostly on N in the film, is 0.4 eV over the channel's valence edge. The cell has one twofold N atom, five fourfold N atoms and one fivefold Si atom. The cell is one of 48 networks that were annealed by switching bonds under a model of springs, with 21 H atoms on chosen sorts of site. The learned potential PET-MAD relaxed the lowest, and r²SCAN chose among eight for a low energy, a clean gap, a small field in the channel and a usual density. The cell was aged until 47 anneals and pushes with PET-MAD proposed nothing that r²SCAN put 0.01 eV lower. r²SCAN then relaxed its atoms and its period. A real interface has many local structures, and this is only one.", "method": "Plane-wave PAW DFT in our DFT code, with waves that fade out about a cutoff of 510 eV and end at 561, the one k-point (¼, ¼, ¼) and 0.01 eV of Gaussian smearing. The meta-GGA r²SCAN and the screened hybrid HSE06 each relaxed all the atoms, at a fixed lattice. The learned potential PET-MAD, which knows no charge, relaxed 12 starts of the bare defect and 40 with the passivant, and proposed their forms. Rough neutral single points, and then the relaxed states' orbitals, suggested which charges could be stable with the Fermi level between about 0.0 and 4.8 eV on HSE06's scale below. No charge past ±4 was tried, nor past ±2 in a cell that differs from the clean one only by an O atom or an added H. r²SCAN relaxed the likeliest forms, and any that were built by rule, with the charge +1, 0 or −1 when bare and +2, +1 or 0 with the passivant. In each charge that the passivated one held, it also relaxed any new form among the lowest two that another learned potential found from those forms and 32 or more distortions. For the passivated defect that search had two rounds, whose starts and forms are counted together, repeats included. The second had more and other distortions, and handed up to twice as many forms to r²SCAN. HSE06 relaxed the lowest of them, and further starts. Each charge's lowest state was then solved again with a free spin and a search for lower electronic states. A charge counts only if it stays at the defect, and its periodic images are removed by this study's own solution of Komsa and Pasquarello's model for layered dielectrics. The single points are only of the charges that HSE06 holds. So small a cell can't show a shallow level. A layer's band edges are calculated apart, in the same functional on a k-mesh, and lined up by the potential at its inner atoms. They are the bulk material's, and lack a thin layer's confinement, though a monolayer's are those of the lone sheet. A crystal's have r²SCAN's shift from spin–orbit coupling, which nothing else has, and a glass's lie in the tails of its bands. No energy has vibrations or temperature.", "known_errors": "Against 10 measured activation energies of H₂'s reaction with dangling bonds and of the H's loss, with zero-point terms, HSE06 was 0.35 eV off on average (16% of their size). That missed our marks, but beat predicting no change between like cases. The others' mean misses were: HISS 0.36 eV (17%), r²SCAN 0.39 eV (18%). At the Si and Ge of a channel, its barriers counted from H₂ in the gas were on average 0.33 eV too low (21%), and its energies to free an H atom 0.48 eV too high (18%). Some of the measured barriers count from H₂ dissolved in the oxide, which could move that first error by 0.1 eV (6%) either way. Those are all in Si, SiGe, SiC or SiO₂, and no other material's, passivant's or step's energy was checked. r²SCAN's anharmonic X–H stretches were on average 2.6% from 12 measured ones, some of them on free surfaces. That failed our check, as it did no better between like cases than predicting no change. Against 10 measured levels of dangling bonds at Si and SiC under SiO₂, HSE06 was 0.58 eV off on average (28% of the gap). That failed our check, as it did no better between like cases than predicting no change. On Si its +1/0 levels were on average 0.31 eV too low (28%), and its 0/−1 levels 0.13 eV too high (12%). On SiC those of a C adatom over a second-layer C, which may not be the measured centre, were 2.01 eV too high (62%). On the hollow site, which was tried afterwards, its +1/0 level was 0.43 eV too low (13%), and its 0/−1 level 0.92 eV too high (28%). Against 46 measured levels of main-group defects in bulk crystals, placed in the middle of such stacks' channels, HSE06 gave a value for 43, and was 0.13 eV off on average (7% of the gap). That missed our marks, but beat predicting no change between like cases. Against 24 measured levels of transition metals placed likewise, HSE06 was 0.18 eV off on average (13% of the gap). That passed our check. Against 9 measured levels in insulators, which are less surely assigned, HSE06 gave a value for 7, and was 0.54 eV off on average (8% of the insulator's calculated gap), mostly too low. That missed our marks, but beat predicting no change between like cases. Against 36 measured valence offsets at insulators, HSE06 was 0.73 eV off on average (36% of their size), mostly too low. That missed our marks, but beat predicting no change between like cases. HSE06's isotropic hyperfine couplings were a median of 22% from 9 measured ones. That missed our marks, but beat predicting no change between like cases. This stack's HSE06 barrier for holes from amorphous Si₃N₄ into GaN, at its (0001) face, is 0.10 eV (23%) over the median of 4 laboratories' measurements, which span 1.6 eV. This stack's HSE06 barrier for holes from GaN into amorphous Si₃N₄, at its (000-1) face, is 0.51 eV (11% of the latter layer's calculated gap) under the median of 2 laboratories' measurements. At the nitride's K centre (a dangling bond on Si with three N behind it), HSE06 had the neutral's spin on that Si, as measured, at 6 of 6 sites, and the measured negative U at 2 of 6 sites (with no value at 1). The mean of its two levels was 1.22 eV too low (27% of the gap). This is no independent check. A 4×4 k-mesh moved r²SCAN's formation energies of seven defects by up to 0.03 eV (about 1%) in a stack on Si that is 12 Å wide, and a Si vacancy's by 0.18 eV (about 5%) in one of 11 Å. The search for forms had one round unless the method says two, and it can miss a lower one, above all in a glass. After one round, a harder search put some charge over 0.1 eV lower in r²SCAN in 18 of 70 random defects, by 0.55 eV on average (19% of those formation energies) and up to 1.3. After two, a third round did so in 8 of 50 others, by 0.47 eV on average (23% of those formation energies) and up to 1.0. A state with fewer than two unpaired electrons had our DFT code's light search for lower electronic states, and its standard one lowered none of 180 such states. In 139 defects, VASP's r²SCAN levels on the same structures differed by 0.02 eV on average (0.8% of the first layer's HSE06 gap). In 73 cases drawn at random, a wider search from another seed found a passivated form over 0.1 eV lower in r²SCAN for 21, by up to 3.44 eV (74% of its binding energy). In 69 cases, VASP's r²SCAN binding energy on the same structures differed by 0.03 eV on average (0.5%).", "notes": ["The stack was built round an H atom at this site, so a larger passivant may have less room than one that was there as the insulator grew.", "In each charge the search preferred forms in which the passivant stays as a cap on that atom. One with other bonds can be lower.", "In HSE06's charge +2 the passivant has left the defect's own atoms, and bonds to N11.", "Where a charge has rebonded, that goes into its binding and reaction energies too.", "In HSE06 the valence band of amorphous Si₃N₄ reaches into the gap of GaN, to 0.31 eV, so a level or a Fermi level under that lies in that band.", "Bare: The defect may have further levels in its own layer's wider gap, since a charge whose orbital lies in the bands of GaN can't be kept on it here.", "Bare: At a level outside the gap of GaN, one of the two charges would in time give its carrier to those bands. It stays at the defect here, since this thin cell's gap is wider or its own atoms hold it.", "With the passivant: In HSE06's charge +2 every held start rebonded, so that the defect left the site at which it was made, or spread into the glass. A level to a charge that stayed includes that rearrangement, which needn't be undone when the carrier returns.", "With the passivant: In r²SCAN charge +2 is the lowest in part of the gap, by its relaxation alone, once the defect has moved to a site nearby, which isn't counted here.", "With the passivant: In HSE06's charge +2 the defect's rebonding has left Si205 short of a bond, about 6 Å away and 5.5 Å into the amorphous Si₃N₄ from interface 1, the Ga face, (0001), of GaN under Si₃N₄. A carrier on such an atom counts as staying at the defect, but the place given and the model of the images don't follow it there. ", "With the passivant: In HSE06's charge +2, +1 and 0 one of the stack's own H atoms has left its bond (N11–H163), which makes another defect. Its energy and levels include that reaction.", "With the passivant: The defect may have further levels in its own layer's wider gap, since a charge whose orbital lies in the bands of GaN can't be kept on it here.", "With the passivant: A level within about 1 eV of an edge of amorphous Si₃N₄ may be that of a carrier which the glass traps by itself, beside the defect."], "conventions": "Edges, levels and orbitals count from each functional's own valence edge of GaN, where that layer comes nearest to the bare defect. A built-in field makes that edge vary with depth, which moves any energy that changes the charge. A binding energy is what it takes to remove the passivant, and a reaction energy is negative where passivation gives energy off. An energy at an edge or at mid-gap has the Fermi level there in GaN, and each defect in its lowest held charge. Atoms keep their numbers in the clean stack, added ones follow those, and z runs across the layers. Each near atom is at its periodic image nearest the defect, so a bond may cross the cell's edge. An IAO charge is an atom's charge in our DFT code's intrinsic atomic orbitals.", "band_edges_eV": {"HSE06": {"GaN": {"valence": 0.0, "conduction": 3.21}, "amorphous Si₃N₄": {"valence": 0.31, "conduction": 4.76}}, "HISS": {"GaN": {"valence": 0.0, "conduction": 4.06}, "amorphous Si₃N₄": {"valence": 0.24, "conduction": 5.52}}, "TASK": {"GaN": {"valence": 0.0, "conduction": 3.11}, "amorphous Si₃N₄": {"valence": 0.4, "conduction": 4.91}}, "r²SCAN": {"GaN": {"valence": 0.0, "conduction": 2.36}, "amorphous Si₃N₄": {"valence": 0.4, "conduction": 3.95}}, "G₀W₀ from HSE06, in the bulk crystal, on HSE06's scale, with no like correction to the defect's levels": {"known_error": "G₀W₀'s edges aren't shown to be better than the hybrids'. It has no vertex terms or vibrations, its gap of Si is 1.41 eV, or 26% over the 1.12 measured at room temperature, and a start from r²SCAN made seven crystals' gaps 6 to 15% narrower.", "GaN": {"valence": -0.8, "conduction": 3.11}}}, "binding_energy_eV": {"against a free Br atom": {"with both in charge +1": {"HSE06": 1.24, "HISS": 1.71, "r²SCAN": 1.6}, "with both in charge 0": {"HSE06": 2.57, "HISS": 2.99, "r²SCAN": 2.71}, "at the valence edge": {"HISS": 2.82, "r²SCAN": 1.6}, "at mid-gap": {"HSE06": 1.24, "HISS": 1.71, "r²SCAN": 1.6}, "at the conduction edge": {"HSE06": 2.57, "HISS": 2.73, "r²SCAN": 2.7}}}, "reaction_energy_at_mid-gap_eV": {"exchanging atoms with Br₂ molecules": {"HSE06": -0.1, "HISS": -0.65, "r²SCAN": -0.45}, "from HBr, giving off 1/2 H₂": {"HSE06": 0.45, "HISS": -0.09, "r²SCAN": 0.08}}, "effect on the gap of GaN": {"bare, it has a deep level in the gap; with the passivant, it has a deep level in the gap, with a charge that has rebonded": ["HSE06", "HISS", "TASK"], "bare, it has the charge +1 across the gap, as a fixed charge or an ionised donor; with the passivant, it has a deep level in the gap": ["r²SCAN"]}, "lowest_held_charges_as_the_Fermi_level_rises_through_that_gap": {"bare": {"HSE06": ["+1", "0"], "HISS": ["+1", "0", "−1"], "TASK": ["+1", "0", "−1"], "r²SCAN": ["+1"]}, "passivated": {"HSE06": ["+2", "+1", "0"], "HISS": ["+2", "+1", "0"], "TASK": ["+2", "+1", "0"], "r²SCAN": ["+1", "0"]}}, "charge_transition_levels_eV": {"bare": {"+1/0": {"HSE06": 3.06, "HISS": 3.36, "TASK": 2.65, "r²SCAN": 2.37}, "0/−1": {"HSE06": 3.23, "HISS": 3.79, "TASK": 3.09, "r²SCAN": 2.71}}, "passivated": {"+2/+1": {"HSE06": 0.95, "HISS": 1.11, "TASK": 0.3}, "+1/0": {"HSE06": 1.72, "HISS": 2.08, "TASK": 1.27, "r²SCAN": 1.26}}}, "agreement_of_the_functionals": {"spread_of_the_binding_energy_at_mid-gap": "0.47 eV, or 38% of HSE06's binding energy", "all_give_the_reaction_with_the_elements_one_sign": true}, "bare_at_mid-gap_in_HSE06": [{"charge": "+1", "net_spin_moment_mu_B": 0, "atoms": [{"atom": "Si167", "bonds_angstrom": {"N259": 1.722, "N248": 1.754, "N8": 1.776, "N7": 1.936}, "bond_angles_degrees": [93.6, 105.9, 110.9, 113.9, 115.3, 115.9], "iao_charge": 1.46, "iao_charge_in_the_clean_stack": 1.28}], "new_bonds_angstrom": {"N7–Si167": 1.94}, "largest_move_of_a_host_atom_angstrom": {"within 5 Å": 1.27, "beyond": 0.14}, "included_correction_for_periodic_images_eV": 0.1}], "passivated_in_HSE06": [{"charge": "+2", "net_spin_moment_mu_B": 0, "atoms": [{"atom": "Br293", "bonds_angstrom": {"N11": 1.915}, "iao_charge": 0.35}, {"atom": "Si167", "bonds_angstrom": {"N259": 1.683, "N8": 1.688, "N248": 1.732}, "bond_angles_degrees": [114.6, 115.0, 122.1], "iao_charge": 1.43, "iao_charge_in_the_clean_stack": 1.28}, {"atom": "N11", "bonds_angstrom": {"Br293": 1.915, "Ga23": 1.979, "Ga27": 1.982, "Ga24": 2.021}, "bond_angles_degrees": [97.2, 105.7, 107.4, 112.3, 115.5, 119.0], "iao_charge": -0.71, "iao_charge_in_the_clean_stack": -0.83}, {"atom": "H163", "bonds_angstrom": {"N271": 0.995}, "iao_charge": 0.28, "iao_charge_in_the_clean_stack": 0.32}, {"atom": "Si205", "bonds_angstrom": {"N285": 1.638, "N265": 1.712, "N267": 1.716}, "bond_angles_degrees": [116.5, 118.1, 124.8], "iao_charge": 1.5, "iao_charge_in_the_clean_stack": 1.47}, {"atom": "N269", "bonds_angstrom": {"Si213": 1.743, "Si234": 1.753, "Si218": 1.777}, "bond_angles_degrees": [84.1, 131.8, 133.4], "iao_charge": -1.08, "iao_charge_in_the_clean_stack": -1.09}, {"atom": "Si227", "bonds_angstrom": {"N283": 1.715, "N288": 1.772, "N239": 1.78, "N273": 1.784}, "bond_angles_degrees": [100.6, 101.2, 103.9, 105.9, 117.8, 123.4], "iao_charge": 1.44, "iao_charge_in_the_clean_stack": 1.44}, {"atom": "N271", "bonds_angstrom": {"H163": 0.995, "Si212": 1.686, "Si222": 1.736}, "bond_angles_degrees": [100.4, 124.0, 134.9], "iao_charge": -0.99, "iao_charge_in_the_clean_stack": -1.05}], "new_bonds_angstrom": {"N11–Br293": 1.92, "H163–N271": 1.0, "Si227–N283": 1.71, "Si234–N269": 1.75}, "broken_bonds_angstrom": {"N11–H163": 4.87, "Si205–N269": 2.71, "Si227–N271": 3.29, "Si234–N283": 2.63}, "largest_move_of_a_host_atom_angstrom": {"within 5 Å": 3.92, "beyond": 0.94}, "localised_orbitals": [{"eV": 3.13, "spin": "both", "filling": 0.0, "share_on_the_near_atoms": 0.78, "largest_shares": {"Br293": 0.36, "N11": 0.27}}, {"eV": 4.16, "spin": "both", "filling": 0.0, "share_on_the_near_atoms": 0.45, "largest_shares": {"Si167": 0.17, "Br293": 0.09, "N248": 0.04, "Si219": 0.03}}], "included_correction_for_periodic_images_eV": 0.27}, {"charge": "+1", "net_spin_moment_mu_B": 1, "atoms": [{"atom": "Br293", "bonds_angstrom": {"Si167": 2.25}, "iao_charge": -0.09}, {"atom": "Si167", "bonds_angstrom": {"N259": 1.717, "N8": 1.724, "N248": 1.782, "Br293": 2.25}, "bond_angles_degrees": [99.9, 108.0, 108.5, 110.5, 111.1, 118.0], "iao_charge": 1.35, "iao_charge_in_the_clean_stack": 1.28}, {"atom": "N11", "bonds_angstrom": {"Ga27": 1.9, "Ga24": 1.906, "Ga23": 1.921}, "bond_angles_degrees": [114.3, 114.7, 119.7], "iao_charge": -0.64, "iao_charge_in_the_clean_stack": -0.83}, {"atom": "H163", "bonds_angstrom": {"N271": 0.994}, "iao_charge": 0.28, "iao_charge_in_the_clean_stack": 0.32}, {"atom": "Si205", "bonds_angstrom": {"N285": 1.641, "N265": 1.707, "N267": 1.714}, "bond_angles_degrees": [116.1, 117.0, 126.6], "iao_charge": 1.5, "iao_charge_in_the_clean_stack": 1.47}, {"atom": "N269", "bonds_angstrom": {"Si213": 1.744, "Si234": 1.751, "Si218": 1.769}, "bond_angles_degrees": [84.1, 132.5, 133.7], "iao_charge": -1.09, "iao_charge_in_the_clean_stack": -1.09}, {"atom": "Si227", "bonds_angstrom": {"N283": 1.717, "N288": 1.775, "N273": 1.778, "N239": 1.787}, "bond_angles_degrees": [100.1, 100.7, 103.0, 105.0, 119.7, 123.7], "iao_charge": 1.44, "iao_charge_in_the_clean_stack": 1.44}, {"atom": "N271", "bonds_angstrom": {"H163": 0.994, "Si212": 1.682, "Si222": 1.725}, "bond_angles_degrees": [100.8, 123.8, 133.6], "iao_charge": -0.99, "iao_charge_in_the_clean_stack": -1.05}], "new_bonds_angstrom": {"H163–N271": 0.99, "Si167–Br293": 2.25, "Si227–N283": 1.72, "Si234–N269": 1.75}, "broken_bonds_angstrom": {"N11–H163": 5.01, "Si205–N269": 2.75, "Si227–N271": 3.31, "Si234–N283": 2.63}, "largest_move_of_a_host_atom_angstrom": {"within 5 Å": 3.79, "beyond": 0.93}, "hirshfeld_spins": {"N11": 0.66, "Br293": 0.14}, "hyperfine_couplings_MHz": [{"atom": "Br293", "isotope": "Br-79", "isotropic": 218.7, "principal_values": [79.8, 80.4, 496.0]}, {"atom": "N11", "isotope": "N-14", "isotropic": 48.9, "principal_values": [12.7, 12.7, 121.2]}, {"atom": "Ga24", "isotope": "Ga-69", "isotropic": -98.2, "principal_values": [-101.5, -100.2, -93.0]}, {"atom": "Ga27", "isotope": "Ga-69", "isotropic": -98.8, "principal_values": [-101.0, -100.2, -95.2]}], "localised_orbitals": [{"eV": 2.33, "spin": "down", "filling": 0.0, "share_on_the_near_atoms": 0.78, "largest_shares": {"N11": 0.59, "Br293": 0.14}}], "included_correction_for_periodic_images_eV": 0.01, "near_atoms_angstrom": {"Si167": [0.32, -1.01, 0.31], "Br293": [-0.29, 1.11, -0.14], "N8": [0.38, -0.94, 2.03], "N259": [-0.93, -2.06, -0.23], "N248": [1.84, -1.34, -0.57], "N273": [-0.12, -0.92, -2.63], "Ga23": [-1.03, 0.33, 2.69], "Si195": [-0.56, -2.42, -1.86], "H174": [2.48, 1.58, 1.15], "N11": [-0.5, 2.15, 2.37], "Si189": [1.58, -1.65, -2.32], "N252": [1.95, 1.26, -2.5], "Ga26": [2.08, -0.34, 2.71], "H163": [-1.33, 2.12, -2.58], "Si219": [3.46, -1.27, 0.12], "Si227": [-1.57, -0.29, -3.45], "Ga20": [-0.08, -2.76, 2.67], "N271": [-0.57, 2.76, -2.65], "Si188": [-2.07, -3.27, 0.38], "N288": [-3.04, 0.01, -2.51], "Ga27": [1.26, 2.71, 2.8], "Si212": [1.06, 2.61, -3.04], "Ga24": [-1.86, 3.44, 2.73], "Si222": [-0.58, 4.33, -1.92], "N239": [-1.53, 1.0, -4.68], "N283": [-2.08, -1.63, -4.4], "N265": [-3.35, 3.15, -3.2], "Si213": [-1.04, 2.31, -5.8], "Si234": [-2.22, 0.32, -6.16], "Si205": [-2.87, 3.69, -4.74], "N267": [-1.26, 3.95, -5.27], "N269": [-2.41, 1.94, -6.8], "N285": [-4.07, 4.15, -5.75], "Si218": [-2.99, 2.54, -8.36]}}, {"charge": "0", "net_spin_moment_mu_B": 0, "atoms": [{"atom": "Br293", "bonds_angstrom": {"Si167": 2.192}, "iao_charge": -0.16}, {"atom": "Si167", "bonds_angstrom": {"N8": 1.725, "N259": 1.726, "N248": 1.799, "Br293": 2.192}, "bond_angles_degrees": [103.3, 106.9, 107.7, 109.3, 111.2, 117.6], "iao_charge": 1.33, "iao_charge_in_the_clean_stack": 1.28}, {"atom": "N11", "bonds_angstrom": {"Ga24": 1.824, "Ga27": 1.825, "Ga23": 1.854}, "bond_angles_degrees": [114.1, 116.0, 119.1], "iao_charge": -0.95, "iao_charge_in_the_clean_stack": -0.83}, {"atom": "H163", "bonds_angstrom": {"N271": 0.995}, "iao_charge": 0.28, "iao_charge_in_the_clean_stack": 0.32}, {"atom": "Si205", "bonds_angstrom": {"N285": 1.642, "N265": 1.704, "N267": 1.713}, "bond_angles_degrees": [116.0, 116.6, 127.2], "iao_charge": 1.5, "iao_charge_in_the_clean_stack": 1.47}, {"atom": "N269", "bonds_angstrom": {"Si213": 1.744, "Si234": 1.75, "Si218": 1.766}, "bond_angles_degrees": [84.1, 132.9, 133.8], "iao_charge": -1.09, "iao_charge_in_the_clean_stack": -1.09}, {"atom": "Si227", "bonds_angstrom": {"N283": 1.72, "N273": 1.772, "N288": 1.777, "N239": 1.793}, "bond_angles_degrees": [99.6, 100.4, 102.0, 104.5, 121.4, 123.6], "iao_charge": 1.44, "iao_charge_in_the_clean_stack": 1.44}, {"atom": "N271", "bonds_angstrom": {"H163": 0.995, "Si212": 1.683, "Si222": 1.726}, "bond_angles_degrees": [100.8, 123.3, 132.4], "iao_charge": -0.99, "iao_charge_in_the_clean_stack": -1.05}], "new_bonds_angstrom": {"H163–N271": 0.99, "Si167–Br293": 2.19, "Si227–N283": 1.72, "Si234–N269": 1.75}, "broken_bonds_angstrom": {"N11–H163": 5.01, "Si205–N269": 2.77, "Si227–N271": 3.33, "Si234–N283": 2.62}, "largest_move_of_a_host_atom_angstrom": {"within 5 Å": 3.76, "beyond": 0.92}, "localised_orbitals": [{"eV": 1.31, "spin": "both", "filling": 1.0, "share_on_the_near_atoms": 0.74, "largest_shares": {"N11": 0.55, "Br293": 0.14}}], "included_correction_for_periodic_images_eV": -0.09}], "higher_forms_with_the_passivant": {"charge +1": {"r²SCAN": [{"eV_higher": 0.91, "net_spin_moment_mu_B": 1, "new_bonds_angstrom": {"Si167–Br293": 2.28}}, {"eV_higher": 1.33, "net_spin_moment_mu_B": 1, "new_bonds_angstrom": {"H163–N288": 1.03, "Si167–Br293": 2.26, "Si227–N283": 1.74, "Si234–N269": 1.74}, "broken_bonds_angstrom": {"N11–H163": 4.72, "Si205–N269": 2.88, "Si227–N271": 3.04, "Si234–N283": 2.65}}]}, "charge 0": {"HSE06": [{"eV_higher": 0.05, "net_spin_moment_mu_B": 0, "new_bonds_angstrom": {"Si167–Br293": 2.21}}], "r²SCAN": [{"eV_higher": 0.07, "net_spin_moment_mu_B": 0, "new_bonds_angstrom": {"Si167–Br293": 2.22}}]}}, "run_times": ["r²SCAN relaxation in our DFT code, 7 runs (291 to 292 atoms): 60 to 322 s each on 16 vCPUs (AMD EPYC).", "search of the defect's forms with the learned potential PET-MAD, 3 runs (291 to 292 atoms): 236 to 546 s each on 16 vCPUs (AMD EPYC, Intel Xeon).", "r²SCAN single point with a search for lower states in our DFT code, 4 runs (291 to 292 atoms): 124 to 329 s each on 16 vCPUs (AMD EPYC, Intel Xeon).", "r²SCAN rough single points on the proposed forms in our DFT code, 2 runs (291 to 292 atoms): 90 to 118 s each on 16 vCPUs (AMD EPYC).", "HSE06 relaxation in our DFT code (292 atoms): 520 s on 16 vCPUs (AMD EPYC).", "HSE06 single point with a search for lower states in our DFT code (292 atoms): 599 s on 32 vCPUs (AMD EPYC).", "HSE06 relaxation in our DFT code, 3 runs (291 atoms): 21 to 39 s each on one H200.", "HSE06 single point with a search for lower states in our DFT code, 3 runs (291 atoms): 36 to 51 s each on one H200.", "HISS single point with a search for lower states in our DFT code, 3 runs (291 atoms): 60 to 78 s each on one H200.", "HISS single point with a search for lower states in our DFT code (292 atoms): 620 s on 32 vCPUs (AMD EPYC).", "TASK single point with a search for lower states in our DFT code, 4 runs (291 to 292 atoms): 135 to 543 s each on 16 vCPUs (AMD EPYC, Intel Xeon).", "r²SCAN relaxation in our DFT code, 12 runs (292 atoms): 12 to 35 s each on one H100.", "relaxations with a learned potential, and not DFT, 5 runs (292 atoms): 4 to 15 s each on one shared H100.", "r²SCAN single point with a search for lower states in our DFT code, 3 runs (292 atoms): 13 to 15 s each on one H100.", "HSE06 relaxation in our DFT code, 4 runs (292 atoms): 18 to 30 s each on one H100.", "HSE06 single point with a search for lower states in our DFT code, 3 runs (292 atoms): 39 to 44 s each on one H100.", "HISS single point with a search for lower states in our DFT code, 3 runs (292 atoms): 54 to 58 s each on one H100.", "TASK single point with a search for lower states in our DFT code, 3 runs (292 atoms): 13 to 19 s each on one H100."]}